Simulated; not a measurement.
{"formula": "AlTi3S6", "space_group": "C2/c", "property": "altermagnetism and spin splitting", "method": {"name": "r²SCAN", "program": "dft", "known_error": "Its classing of a given order agreed with a second analysis for all 137 antiferromagnets in our tests, so it is as sure as the calculated order and structure."}, "notes": ["In the calculated order, spins are parallel out to 3.38 Å, and opposed in all of the Ti2–Ti2 pairs at 3.60 Å and in all of the Ti1–Ti2 pairs at 3.61 Å. An element's sites are numbered as they come in the structure. The real crystal's pattern can be another.", "The remaining notes are on the crystal's structure and ground state.", "r²SCAN can give a metal moments that are too large, or that the real one lacks, and can choose the wrong order."], "caution": "The crystal's structure or ground state is in some doubt; see the notes after the results.", "structure": {"cell": {"a": 5.957, "b": 10.397, "c": 11.57, "beta": 90.42}, "sites": [["Al", "4e", 0, 0.3264, 0.25], ["Ti", "4a", 0, 0, 0], ["Ti", "8f", 0.0002, 0.3467, 0.5103], ["S", "8f", 0.1606, 0.1703, 0.1237], ["S", "8f", 0.169, 0.4929, 0.1305], ["S", "8f", 0.1778, 0.1675, 0.6225]], "relaxed_in": "r²SCAN", "starting_structure": "a calculated one from the Open Quantum Materials Database"}, "values": {"is_altermagnet": false, "largest_spin_moment_within_a_sphere_μB": 0.74, "best_other_order_less_best_altermagnet_meV_per_magnetic_atom": -6.3}, "ground_state": {"method": "r²SCAN", "program": "dft", "energy_above_hull_meV_per_atom": 59, "magnetic_order": "antiferromagnetic"}, "notes_on_the_results": {"notes": ["It isn't an altermagnet, since a translation takes one spin's atoms to the other's, which makes the two spins' bands the same at every k-point. Of the orders that were searched, the best altermagnet lies 6.3 meV per Ti higher. That compares the best order of each sort on the structure and k-points of the search's rougher runs, and so leaves out what each gains by relaxing.", "The remaining notes are on the crystal's structure and ground state.", "The crystal's relaxation began in space group P-31c with 20 atoms in the primitive cell, and didn't keep that symmetry.", "Against the structure on which the magnetic orders were first compared, the lowest one's relaxation shifts atoms by up to 0.14 Å.", "The ground state's bands, in r²SCAN, touch or overlap only slightly, and that functional can close a real gap."]}}